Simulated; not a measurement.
{"formula": "EuF2", "space_group": "Fm-3m", "property": "the elastic constants, and the bulk, shear and Young's moduli, in a hybrid", "method": {"name": "small strains in a hybrid, starting from the crystal as relaxed in r²SCAN0", "program": "dft", "run_in": "r²SCAN0", "as_run": ["The DFT code strained the relaxed crystal in r²SCAN0. Its stresses aren't corrected for its coarse k-mesh, since r²SCAN may not hold this insulator's state."], "in_general": "The crystal is strained slightly along each independent direction, in the hybrid that relaxed it and its own magnetic order. Each cell's atoms are relaxed on a coarse k-mesh, and r²SCAN's change of stress on a fine one corrects for that, except in a magnetic or correlated insulator, or where a strain nearly closes r²SCAN's gap. The moduli are Hill's means at 0 K. The DFT code relaxes the crystal and each strained cell's atoms, and gives the stresses. Our own scripts combine them and fit the constants."}, "caution": "Some of these results are doubtful; see the notes after them.", "values": {"bulk_modulus_in_GPa": 78, "shear_modulus_in_GPa": 35, "Young's_modulus_in_GPa": 91}, "structure": {"cell": {"a": 5.813}, "sites": [["Eu", "4a", 0, 0, 0], ["F", "8c", 0.25, 0.25, 0.25]], "relaxed_in": "r²SCAN0", "starting_structure": "a measured one from the Crystallography Open Database"}, "notes_on_the_results": {"notes": ["The DFT code strained the relaxed crystal in r²SCAN0. Its stresses aren't corrected for its coarse k-mesh, since r²SCAN may not hold this insulator's state.", "Elastic constants in GPa (atoms relaxed under strains of about 1%): C₁₁ = 127, C₁₂ = 52.8, C₄₄ = 33.0.", "A polycrystal, by Hill's mean: bulk modulus 77.7 GPa, shear modulus 34.7 GPa, Young's modulus 90.5 GPa, Poisson's ratio 0.31."]}, "run_times": {"this_calculation": ["r²SCAN0 relaxation in a fixed cell for the elastic constants, 3 runs (3 atoms, 432 k-points, spin-polarised): from 85 s (1 step) to 5.0 min (4 steps) on 16 vCPUs (AMD EPYC), summing to 9.1 min."]}}